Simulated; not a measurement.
{"formula": "TlAl3(BO3)4", "space_group": "R32", "property": "band gap", "method": {"name": "HSE06, without phonons or spin–orbit coupling, but for the values that name the coupling", "program": "dft", "known_error": "In our tests on 150 semiconductors to which it gave 1 to 4 eV, HSE06 missed the measured gap by 0.3 eV on average, and was up to about 1 eV too narrow in ionic ones."}, "notes": ["HSE06's band edges were sought on its k-mesh, at points where the ground state's bands lie at or near their edges, and where its own levels pointed to a narrower gap. So a place that symmetry doesn't fix is usually taken from those bands, and is only rough.", "The change that spin–orbit coupling makes to the gap is from HSE06 made self-consistent with it.", "Coordinates of k are in the reciprocal axes of the conventional cell."], "values": {"band_gap_eV": 3.24, "gap_type": "indirect", "valence_top_at": "near k = (0.32, 0.32, 0)", "conduction_bottom_at": "Γ", "least_direct_gap_eV": 3.4, "least_direct_gap_at": "Γ", "band_gap_with_spin_orbit_eV": 3.25, "least_direct_gap_with_spin_orbit_eV": 3.42}, "structure": {"cell": {"a": 9.303, "c": 7.169}, "sites": [["Tl", "3a", 0, 0, 0], ["Al", "9d", 0.557, 0, 0], ["B", "3b", 0, 0, 0.5], ["B", "9e", 0.4454, 0, 0.5], ["O", "9e", 0.5923, 0, 0.5], ["O", "9e", 0.8516, 0, 0.5], ["O", "18f", 0.0332, 0.2184, 0.1862]], "relaxed_in": "r²SCAN", "starting_structure": "a calculated one from the Alexandria database"}, "ground_state": {"method": "r²SCAN", "program": "dft", "energy_above_hull_meV_per_atom": 0, "band_gap_eV": 2.07, "band_gap_with_spin_orbit_eV": 2.08, "magnetic_order": "none"}, "run_times": {"this_property": ["HSE06 single point with band energies, 2 runs (20 atoms): 8 s (3×3×3 k-mesh, bands at 1 k-point) and 49 s (4×4×4 k-mesh, bands at 2 k-points) on 16 vCPUs.", "HSE06+SOC single point with band energies (20 atoms, 3×3×3 k-mesh, bands at 1 k-point): 1.7 min on 16 vCPUs (Intel Xeon).", "Together these used 43 vCPU-minutes."]}}